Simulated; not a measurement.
{"formula": "BaTiSi2O7", "space_group": "C2", "property": "orbital make-up of the electronic states", "method": {"name": "r²SCAN, with Löwdin's projections of the states", "program": "our DFT code", "known_error": "In our tests on 61 crystals, our DFT code and VASP agreed within 0.05 eV on a centre and 1 point on a share nine times in ten, but another choice of orbitals often changes a share by 10 to 60% of itself, and typically moves a centre by 0.1 eV, or by 0.3 for an early metal's d and 0.7 for a metal's p."}, "notes": ["Our DFT code projects the states on free atoms' orbitals, made orthogonal by Löwdin's method, and our own script averages over energy, so counts and shares are approximate.", "A shell's centre is the mean energy of the middle 80% of its filled states, over all its element's atoms, and its marks are the means around their 10% and 90% points. Its count includes its share of the bonds, so a formally empty shell has one too.", "What a shell has below the lowest energy that is counted, as in the 2s bands of N, O and F, is left out, so its count can be short.", "Energies are from the valence-band top, and states are counted down to −12 eV, or −17 for Ba 5p. A shell may have gaps between its marks, so its centre is a mean and needn't be a level. Weight in a distant band can pull a mark far out, and the centre too.", "The shares of the highest filled and the lowest empty state are means over any states that are degenerate with them. Those within 0.3 eV can differ, since a flatter band nearby can outweigh that state.", "The rest of the states lies in shells that aren't named, such as most elements' outer s, or in no orbital, as between the atoms. Most metals' empty p shells aren't projected on, so their neighbours' counts and shares take in part of that weight.", "The empty d shell of Ba is projected on for the shares, and not for the counts.", "The d shell of Ba is wide enough to take in part of the neighbours' states, so its weight in the filled states can be too high.", "These states are calculated without spin–orbit coupling, which would split Ba 5p.", "The remaining notes are on the crystal's structure and ground state.", "The gap in r²SCAN is typically 20 to 30% too narrow, by our tests."], "structure": {"cell": {"a": 7.015, "b": 8.455, "c": 4.662, "beta": 97.37}, "sites": [["Ba", "2a", 0, 0, 0], ["Ti", "2a", 0, 0.5847, 0], ["Si", "4c", 0.2105, 0.2653, 0.4322], ["O", "2b", 0, 0.189, 0.5], ["O", "4c", 0.1492, 0.7656, 0.2699], ["O", "4c", 0.1551, 0.4267, 0.2414], ["O", "4c", 0.1957, 0.6357, 0.7728]], "relaxed_in": "r²SCAN", "starting_structure": "a calculated one from the Alexandria database"}, "values": {"filled_shells": {"Ba 5p": {"electrons_per_atom": 5.9, "centre_eV": -9.82, "lower_mark_eV": -10.0, "upper_mark_eV": -6.5}, "Ti 3d": {"electrons_per_atom": 1.9, "centre_eV": -3.4, "lower_mark_eV": -5.7, "upper_mark_eV": -1.3}, "Si 3p": {"electrons_per_atom": 0.9, "centre_eV": -4.31, "lower_mark_eV": -6.7, "upper_mark_eV": -1.7}, "O 2p": {"electrons_per_atom": 5.1, "centre_eV": -2.66, "lower_mark_eV": -5.8, "upper_mark_eV": -0.5}}, "shares_within_0.3_eV_of_the_valence_band_top_percent": {"O 2p": 94, "Ti 3d": 1, "Ba 5d": 1, "Si 3p": 1, "the rest": 3}, "shares_within_0.3_eV_of_the_conduction_band_bottom_percent": {"Ti 3d": 84, "O 2p": 11, "Si 3p": 2, "Ba 5d": 1, "the rest": 3}, "shares_of_the_highest_filled_state_percent": {"O 2p": 94, "the rest": 5}, "shares_of_the_lowest_empty_state_percent": {"Ti 3d": 84, "O 2p": 10, "Si 3p": 2, "Ba 5d": 1, "the rest": 4}}, "ground_state": {"method": "r²SCAN", "program": "our DFT code", "energy_above_hull_meV_per_atom": 142, "magnetic_order": "none"}, "notes_on_the_results": {"notes": ["The highest energy at which Ba 5p holds most of the states is −9.63 eV, and the next band begins 1.65 eV above that.", "The remaining notes are on the crystal's structure and ground state.", "Another structure of this formula, in space group P-1, lies 118 meV per atom below the crystal."]}, "run_times": {"this_property": ["Our DFT code, r²SCAN single point with density of states, 2 runs (11 atoms, 150 k-points, 1,452-point k-mesh for the density of states): 43 to 44 s each on 16 vCPUs (Intel Xeon).", "Of these, the runs added for the analysis of the shells (methods run: r²SCAN) used 12 vCPU-minutes.", "Of these, the runs added for the analysis of the band edges (methods run: r²SCAN) used 11 vCPU-minutes.", "A calculation may also rest on runs that weren't added for it."]}}